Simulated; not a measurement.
{"formula": "WS2", "space_group": "P-6m2", "property": "point defect", "of": {"defect": "Nb on W's site", "site": ["W", "1a", 0, 0, 0]}, "method": {"name": "DD-RSH-CAM supercell at one k-point, with the atoms held where r²SCAN+rVV10 left them after a search in PBEsol, and corrected for its size", "program": "VASP 6.6.1, with our DFT code for the band gap and the permittivities, and pydefect 0.10.1 for the correction", "known_error": "Four deep acceptors' levels were 0.4 to 1.2 eV deeper than measured."}, "notes": ["Where Nb has a partly filled d or f shell, its levels are less sure, since its structures and spins come from semilocal functionals, and a hybrid too can misplace such a shell.", "Each charge's spin was chosen at a k-point that splits degenerate levels, and in PBEsol unless another came close there, so a higher one may be the true one. Only the nearest neighbours are listed, so longer bonds may be left out.", "The remaining notes are on the crystal's structure and ground state.", "The gap in r²SCAN+rVV10 is typically 20 to 30% too narrow, by our tests."], "caution": "Some of these results are doubtful; see the notes after them.", "structure": {"cell": {"a": 3.169, "c": 19.319}, "sites": [["W", "1a", 0, 0, 0], ["W", "2h", "1/3", "2/3", 0.3233], ["S", "2g", 0, 0, 0.2424], ["S", "2g", 0, 0, 0.4042], ["S", "2h", "1/3", "2/3", 0.0809]], "relaxed_in": "r²SCAN+rVV10", "starting_structure": "a calculated one from the Alexandria database"}, "values": {"host_band_gap_eV": 1.74, "stable_charges": [0, -1], "further_charges_may_be_stable": true, "transition_levels": [{"charges": "0/-1", "above_valence_band_eV": null, "below_conduction_band_eV": null}]}, "ground_state": {"method": "r²SCAN+rVV10", "program": "our DFT code", "energy_above_hull_meV_per_atom": 8, "magnetic_order": "none"}, "notes_on_the_results": {"notes": ["Charges from +1 to −1 were calculated, in a supercell of 81 atoms whose images lie 9.5 Å apart. There, at one mean-value k-point, away from Γ, VASP relaxed ten defect structures with PBEsol, and then, with r²SCAN+rVV10, the best at each charge that the defect held. A relaxation stops, often at its first step in the second functional, once it is predicted to gain under 4 meV more in the first or 8 meV in the second, and that gain is counted. One that runs out of steps may have up to 50 meV left. The size correction (after Kumagai and Oba) uses a static permittivity of 4.8 to 12.9 by axis. Of two sites it is on the one that is lowest at a charge of +1, by 0.05 eV in PBEsol. Its other charges were started only there, and on another site its levels may differ.", "VASP then ran DD-RSH-CAM on three of the defect's structures and on the perfect cell, with the atoms held. Those are the states that were stable in r²SCAN or might become so, with any other spin that lay lowest in PBEsol but that neither of the two could hold, and the hybrid hasn't tested any other charge. The valence-band top is the perfect cell's highest level, moved by r²SCAN's step from its k-point to the true top, and the gap of 1.7 eV is DD-RSH-CAM's by our DFT code. These values leave out spin–orbit coupling, which narrows the ground state's gap by 0.07 eV. DD-RSH-CAM's share of exact exchange falls from 100% at short range to 10% at long range, which is the inverse of the crystal's electronic permittivity, and is half way between at 0.4 Å. Where a band edge is made of d levels whose shell isn't full, DD-RSH-CAM's gap can be far too wide: by 1 to 3 eV in the monoxides from MnO to NiO (Liu et al., 2020, J. Phys.: Condens. Matter 32, 015502). In our tests it is 0.7 eV too wide in TiO₂, whose shell is empty, and in LiCoO₂, whose cobalt has no moment, it is 6.5 eV where HSE06 gives 4.2.", "A carrier is widely spread in the hybrid. In so small a cell its exchange with itself and the size correction then make its level too deep, so that isn't settled. In our tests such acceptors came out 0.15 to 0.35 eV deeper than measured.", "A charge of +1 isn't counted, since its last carriers are probably the band's own, which only so small a cell holds near the defect.", "As the Fermi level rises through the gap, the defect's charge seems to go from +1 to 0, then −1. (+1/0) isn't settled, and came out 0.17 eV above the valence-band top and 1.56 eV below the conduction-band bottom. (0/−1) isn't settled, and came out 0.35 eV above the valence-band top and 1.39 eV below the conduction-band bottom.", "Counting from the valence-band top, the study from r²SCAN+rVV10's energies, in HSE06's gap of 1.7 eV, has (0/−1) shallow, about 0.12 eV from the valence-band top by a hydrogen-like model.", "At a charge of +1, it has 6 S at 2.44 Å, where W had 6 S at 2.41 Å. At a charge of 0, with one unpaired electron, it has 6 S at 2.45 Å, where W had 6 S at 2.41 Å. At a charge of −1, it has 6 S at 2.45 Å, where W had 6 S at 2.41 Å.", "At a charge of +1 a carrier has a wide orbital, which in so small a cell gains up to 0.16 eV too much by exchange with itself, so it may be bound that much less.", "The remaining notes are on the crystal's structure and ground state.", "The crystal lies 8 meV per atom above another structure of this formula, a measured one (COD 9012191) in space group P6_3/mmc."]}, "run_times": {"this_property": ["Our DFT code, r²SCAN DFPT permittivity and Born charges with their ground state (9 atoms, 162 k-points, further k-points of its own for the field's response): 20 s on 16 vCPUs (AMD EPYC).", "Our DFT code, RPA@r²SCAN dielectric matrix at one q-point with its ground state (9 atoms, 9 k-points, 701 empty bands, 150 eV screening cutoff): 27 s on 16 vCPUs (Intel Xeon).", "Our DFT code, DD-RSH-CAM single point (9 atoms, 162 k-points): 58 s on 16 vCPUs (Intel Xeon).", "Our DFT code, DD-RSH-CAM's screened stand-in single point with band energies (9 atoms, 162 k-points, bands at 2 k-points): 74 s on 16 vCPUs (Intel Xeon).", "Our DFT code, r²SCAN single point, 2 runs (9 atoms): 6 s (98 k-points) and 12 s (288 k-points) on 4 vCPUs (AMD EPYC).", "Our DFT code, r²SCAN single point with band energies, 3 runs (9 atoms, 98 k-points): from 6 s (bands at 8 k-points) to 14 s (bands at 67 k-points) on 4 vCPUs (AMD EPYC), summing to 29 s.", "Our DFT code, HSE06 single point with band energies (9 atoms, 162 k-points, bands at 2 k-points): 59 s on 16 vCPUs (Intel Xeon).", "Our DFT code, r²SCAN single point with band energies (9 atoms, 162 k-points, bands at 4 k-points): 9 s on 4 vCPUs (Intel Xeon).", "Our DFT code, r²SCAN DFPT Γ-point phonons, permittivity and Born charges with their ground state (9 atoms, 162 k-points, further k-points of its own for the field's response): 32 s on 16 vCPUs (Intel Xeon).", "pydefect, finite-size charge corrections, 12 runs: 2 to 3 s each on 4 vCPUs, summing to 30 s.", "Its runs, timed or not, include those on the perfect crystal, and the semilocal search for the defect's structures."]}}